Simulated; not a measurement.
{"formula": "Zr4Ru5In", "space_group": "P4/mmm", "property": "optical response and colour of a metal", "method": {"name": "r²SCAN", "program": "dft", "known_error": "In our tests on 21 metals, its reflectance near 633 nm missed the measured one by 4 percentage points in the median, but by 19 to 28 in copper, TiN and AuAl₂, and in an earlier test by 38 in VN."}, "notes": ["The spectrum is that of independent particles, without local fields or spin–orbit coupling. The free electrons' damping isn't calculated, but taken as 0.1 eV. The transitions between bands are smeared by 0.1 eV, and their lifetimes, which would smooth peaks and dips, are left out.", "A reflectance is a flat surface's at normal incidence, and the colour is that of its mirror reflection in daylight. They and ε are means over polarisations. The film is free-standing and has that mean ε, and the sunlight is AM1.5G. The sphere is far smaller than the wavelength, and a value for a range is a mean over photon energy. The dip is the lowest clear local minimum from 390 to 750 nm, and its place is only rough.", "The lowest plasmon is taken as the first energy at which ε₁ rises through zero with an ε₂ under 2, or under 5 if that zero is sharp. The strongest peak of energy loss can lie far higher. Over 8 eV ε₁ often grazes zero, so the plasmon can be many eV wide, and another zero could have counted. Its energy hasn't been tested against measurement."], "values": {"unscreened_plasma_energy_of_free_electrons_eV": 4.05, "least_unscreened_plasma_energy_over_polarisations_eV": 3.26, "polarisation_of_plasmon_and_onset": "across c", "lowest_plasmon_eV": 12.63, "interband_onset_eV": null, "reflectance_percent": {"450 nm": 52, "550 nm": 49, "633 nm": 49, "650 nm": 50}, "permittivity_at_633_nm": {"ε1": 9.3, "ε2": 20}, "dip_in_reflectance": {"wavelength_nm": 600, "reflectance_percent": 49}, "interband_ε2": {"0.5 eV": 23, "0.75 eV": 18, "1 eV": 21, "1.25 eV": 25, "1.5 eV": 28, "2 eV": 20, "3 eV": 22, "5 eV": 14}, "colour_CIELAB": {"L*": 76, "a*": 1, "b*": -2, "C*": 3}, "sunlight_absorbed_by_an_opaque_piece_percent": 47, "daylight_through_a_10_nm_film_percent": 21, "width_of_hyperbolic_range_eV": 0.0, "absorption_of_a_small_sphere_in_water_um2_per_um3": {"400 to 700 nm": 9.1, "700 to 1350 nm": 4.2}, "mean_interband_ε2_from_800_to_2500_nm": 22}, "structure": {"cell": {"a": 3.262, "c": 16.134}, "sites": [["Zr", "2g", 0, 0, 0.1018], ["Zr", "2g", 0, 0, 0.3056], ["Ru", "1c", 0.5, 0.5, 0], ["Ru", "2h", 0.5, 0.5, 0.1998], ["Ru", "2h", 0.5, 0.5, 0.3979], ["In", "1b", 0, 0, 0.5]], "relaxed_in": "r²SCAN", "starting_structure": "a calculated one from the Open Quantum Materials Database"}, "ground_state": {"method": "r²SCAN", "program": "dft", "energy_above_hull_meV_per_atom": 23, "magnetic_order": "none"}, "notes_on_the_results": {"notes": ["The free electrons' plasma energy is 4.05 eV (4.4 across c and 3.3 along c). The plasmon is given for light polarised across c, where the crystal conducts best. That polarisation's ε₁ first rises through zero at 0.82 eV, but with an ε₂ of 19 that is too damped to count as a plasmon. The lowest zero that is sharp, or has little loss, is the plasmon at 12.63 eV.", "Up to 8 eV, the mean ε₂ of the transitions between bands has a local peak of 28 at 1.5 eV. For light polarised across c, the ε₂ of the transitions between bands is already over 1 at 0.3 eV, the lowest energy that is looked at, so no onset is given. A clear window, in which it stays under 1 just above the plasmon, is looked for only where the plasmon lies under 5 eV.", "The absorption of a small sphere of it in water has no strong, clear peak between 0.5 and 5 eV, but rises to 38 μm² per μm³ by 5 eV. The sphere's plasmon needs ε₁ near −3.5 and a small ε₂.", "From 0.63 eV to 0.82 eV, ε₁ is negative for one polarisation and positive for another, and that is the widest of several such stretches. But to count as hyperbolic it has to be larger in size than ε₂ in both, and no such range is 0.05 eV wide. Within that stretch it comes nearest at 0.72 eV, where ε is −11 + 20i across c and 13 + 24i along c."]}, "run_times": {"this_property": ["r²SCAN single point with independent-particle optics (10 atoms, 507 k-points, 169 bands, k·p interpolation between the k-points): 2.1 min on 4 vCPUs (AMD EPYC)."]}}